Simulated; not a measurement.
{"material": "amorphous SiO₂/largely crystalline HfO₂ with an oxide layer of 75% Mg and 25% Sc", "family": "dipole layers between amorphous silica and largely crystalline hafnia", "design": {"dopant": "Mg", "codopant": "Sc", "share": 25}, "added_cations_1e14_per_cm2": {"Mg": 5.44, "Sc": 1.81}, "method": "Learned potentials made this structure. NEP89 quenched the two films, and PET-MAD relaxed them, and then, with every mass set to 25 u, melted the middle of the stack at 5000 K, held it at 3200 K for 4.5 ps, cooled it to 1400 K in 9 ps and then to 100 K, and relaxed it. r²SCAN at 500 eV (PAW, Γ point, dipole correction) then relaxed it for up to 12 steps, towards 0.12 eV/Å. Atoms tagged 0 stayed where the potentials put them, and those tagged 2 moved as one body. The undoped stacks' and crystalline oxides' values were calculated beforehand in the DFT code, with the same PAW files. A threshold shift is the vacuum step of a blank, which is the same stack with a layer of HfO₂, less this stack's.", "check_against_measurements": "This method missed its check: for six elements, differences between mean shifts were 0.32 V off, where 0.25 was allowed and predicting no change gives 0.44. That supports a large change's direction, and not its size. The other quantities are unchecked. Measured with Sc alone, in other stacks: −0.05 V for a whole film of its oxide, with fixed charge taken out (Adachi et al., ECS Transactions 11(4), 157, 2007).", "limits": "There is no silicon channel, gate metal or fixed charge, and the layer was put at the interface by hand. The potentials have no explicit long-range electrostatics. PET-MAD's energies favour large dipoles more than r²SCAN's do, so it probably exaggerates differences between layers. The slab's free faces can set its gap. The melt's height is fixed by an assumed volume for each oxide, which the added thickness mostly repeats.", "note": "This is one small glass. Its step scatters from glass to glass by 0.6 to 1.2 V, depending on the layer, so only the mean of many is a prediction. A state's shares are as the DFT code divides it among the atoms, and another division would give other shares.", "zero_of_the_shifts": "The blank only adds HfO₂ to HfO₂, which should shift nothing, yet its vacuum step lies 0.26 ± 0.05 V from that of the stack with no layer, for an unknown cause. So the zero of these shifts is unsure by about that much, and those from the blank were mostly more negative than the measured ones.", "threshold_shift_of_all_cells_V": {"mean": -0.385, "standard_error": 0.079, "cells": 128, "mean_from_the_stack_with_no_layer": -0.121}, "r2SCAN": {"vacuum_step_hafnia_less_silica_eV": -1.011, "slab_gap_eV": 4.165, "highest_filled_state_shares": {"Si": 0.0, "O": 0.94, "Hf": 0.04, "Mg": 0.01, "Sc": 0.01}, "lowest_empty_state_shares": {"Si": 0.0, "O": 0.42, "Hf": 0.58, "Mg": 0.0, "Sc": 0.0}, "threshold_shift_V": -0.256, "largest_force_left_eV_per_angstrom": 0.046, "dopants": {"Mg": {"effective_coordination_number": 4.38, "oxygen_bond_angstrom": 2.027, "share_of_its_oxygens_on_Si": 0.59, "share_of_its_oxygens_on_Hf": 0.55}, "Sc": {"effective_coordination_number": 4.81, "oxygen_bond_angstrom": 2.07, "share_of_its_oxygens_on_Si": 0.45, "share_of_its_oxygens_on_Hf": 0.64}}, "Si_O_Si_bridges": 40, "oxygens_on_one_Si": 16, "O_O_bonds": 0}, "structure_from_the_learned_potentials": {"cell_angstrom": [10.5, 10.5, 28.0], "elements": "Si O Si O O O O O O Si O O Si O O O Si O O O Si O O O Si O O O O O Si O Si Si Si Si Si Si O O O O O Si Si O O O Si O O Si O Si Si O O Si O Si O O O O Si O O O O O Si O O O O Hf O O O O Hf O O Hf O Hf Hf O O O O O Hf O Hf O Hf O Hf Hf Hf O Hf O Hf O Hf O Hf O O Hf O O Hf O Hf O O O O O O Hf Hf Hf Hf O O O O Hf O O O O O O O O O Hf O O Mg O O Mg O Sc Sc O O Mg O O Mg O O Mg Mg", "tags": "11010110011110111000000011111010111100011100100100101001100110111001000112222112122212121111211211121212221122211211221112111221122222221111221211111111111111111", "positions_angstrom": [[7.619, 4.413, 16.184], [9.437, 1.576, 13.792], [9.562, 9.841, 6.497], [0.818, 8.113, 14.55], [8.583, 8.67, 5.888], [8.978, 7.444, 13.488], [0.895, 3.266, 12.419], [3.155, 3.699, 8.052], [9.185, 4.072, 5.792], [3.923, 5.461, 11.386], [2.483, 10.054, 10.496], [1.675, 7.804, 9.628], [7.899, 7.605, 9.588], [2.905, 9.26, 7.784], [4.402, 8.521, 9.826], [6.159, 3.7, 9.956], [2.852, 8.897, 9.403], [1.441, 1.63, 7.487], [7.373, 2.01, 5.971], [2.531, 6.176, 7.502], [7.741, 3.559, 6.423], [5.068, 5.57, 7.781], [2.299, 7.861, 5.561], [6.284, 1.317, 8.243], [2.383, 0.105, 12.019], [1.47, 2.901, 9.83], [9.487, 7.854, 9.732], [5.54, 5.454, 11.644], [0.881, 0.213, 12.59], [8.574, 0.166, 7.513], [5.524, 8.918, 10.954], [7.752, 3.458, 8.078], [0.122, 7.254, 13.366], [6.95, 2.506, 9.175], [6.86, 4.915, 10.816], [6.73, 1.037, 11.77], [7.122, 0.737, 6.986], [2.515, 6.272, 5.884], [0.587, 4.054, 7.507], [2.89, 1.672, 11.826], [7.955, 4.45, 11.92], [3.545, 5.746, 9.862], [2.121, 0.061, 5.583], [1.067, 1.28, 5.918], [8.091, 6.944, 14.748], [4.037, 5.784, 5.407], [10.129, 0.573, 5.584], [0.272, 5.677, 10.576], [3.575, 5.255, 8.336], [0.416, 9.106, 7.008], [0.484, 4.454, 18.711], [7.108, 8.424, 6.587], [5.057, 2.206, 16.796], [5.492, 5.781, 6.221], [1.964, 9.177, 6.458], [7.497, 6.06, 9.888], [5.283, 8.169, 12.354], [1.657, 3.068, 8.224], [7.347, 8.009, 8.147], [2.033, 2.978, 11.336], [0.417, 7.969, 11.933], [6.373, 9.893, 6.428], [3.311, 6.302, 12.598], [3.355, 3.942, 11.607], [0.361, 7.245, 10.423], [0.985, 2.749, 5.209], [1.237, 5.369, 5.336], [7.539, 1.653, 10.461], [6.233, 7.219, 5.955], [6.572, 4.59, 5.895], [0.334, 4.105, 5.906], [6.601, 7.575, 14.685], [1.776, 8.719, 17.128], [2.141, 8.251, 20.97], [0.378, 3.317, 22.785], [3.89, 7.137, 21.257], [5.636, 5.73, 20.771], [2.92, 2.895, 14.551], [9.089, 1.555, 16.785], [7.394, 0.51, 22.722], [5.39, 1.174, 18.428], [3.886, 3.321, 22.784], [0.384, 0.508, 22.728], [3.884, 1.886, 21.259], [2.193, 3.192, 17.217], [0.39, 7.134, 21.264], [9.445, 5.893, 18.745], [7.382, 3.32, 22.781], [6.308, 4.958, 16.938], [1.051, 0.183, 15.468], [8.782, 7.382, 16.184], [8.896, 9.765, 15.086], [9.132, 4.47, 22.358], [6.073, 2.217, 12.704], [5.588, 6.256, 18.428], [2.128, 0.474, 20.774], [8.817, 0.672, 18.623], [3.121, 5.574, 15.355], [8.019, 1.131, 15.038], [2.132, 4.469, 22.359], [4.024, 3.741, 16.089], [5.634, 3.002, 20.964], [10.489, 9.142, 16.21], [3.882, 5.761, 22.725], [0.38, 1.884, 21.256], [3.896, 8.569, 22.785], [7.242, 8.927, 16.612], [9.241, 9.388, 17.77], [5.635, 4.471, 22.353], [7.39, 8.57, 22.783], [5.64, 8.254, 20.962], [4.467, 6.451, 14.231], [0.288, 7.182, 19.158], [9.133, 5.73, 20.778], [2.702, 8.914, 18.805], [5.166, 4.416, 14.302], [9.143, 9.722, 22.354], [9.143, 8.252, 20.97], [4.012, 4.894, 18.048], [3.821, 2.349, 19.255], [0.091, 1.721, 18.948], [0.395, 8.567, 22.791], [3.86, 7.338, 19.155], [2.57, 3.962, 18.986], [0.076, 3.019, 17.256], [7.385, 1.886, 21.252], [5.643, 9.719, 22.354], [6.917, 10.332, 17.968], [0.356, 3.365, 15.337], [5.637, 0.477, 20.771], [7.381, 5.762, 22.73], [7.39, 7.137, 21.258], [3.886, 0.51, 22.727], [2.131, 2.998, 20.973], [9.138, 0.477, 20.767], [2.126, 5.726, 20.775], [6.386, 10.331, 15.346], [7.582, 0.105, 12.781], [4.03, 10.19, 18.403], [4.08, 8.276, 14.914], [0.384, 5.759, 22.735], [2.141, 9.719, 22.359], [7.296, 1.921, 19.176], [9.132, 3.004, 20.965], [1.631, 4.58, 14.411], [7.95, 5.315, 14.803], [5.825, 7.768, 17.278], [4.242, 2.81, 13.099], [8.904, 4.446, 17.205], [0.894, 1.783, 14.193], [5.309, 9.425, 13.87], [7.379, 3.043, 15.355], [0.366, 5.692, 13.469], [9.514, 10.181, 13.005], [5.504, 0.049, 11.25], [3.345, 10.112, 13.235], [2.445, 9.295, 14.871], [7.526, 6.612, 19.085], [7.059, 8.589, 10.548], [9.995, 4.637, 11.99], [6.944, 3.873, 13.552]]}, "structure_after_r2SCAN": {"cell_angstrom": [10.5, 10.5, 28.0], "elements": "Si O Si O O O O O O Si O O Si O O O Si O O O Si O O O Si O O O O O Si O Si Si Si Si Si Si O O O O O Si Si O O O Si O O Si O Si Si O O Si O Si O O O O Si O O O O O Si O O O O Hf O O O O Hf O O Hf O Hf Hf O O O O O Hf O Hf O Hf O Hf Hf Hf O Hf O Hf O Hf O Hf O O Hf O O Hf O Hf O O O O O O Hf Hf Hf Hf O O O O Hf O O O O O O O O O Hf O O Mg O O Mg O Sc Sc O O Mg O O Mg O O Mg Mg", "tags": "11010110011110111000000011111010111100011100100100101001100110111001000112222112122212121111211211121212221122211211221112111221122222221111221211111111111111111", "positions_angstrom": [[7.245, 4.522, 16.041], [9.185, 1.649, 13.656], [9.562, 9.841, 6.497], [0.531, 8.19, 14.502], [8.583, 8.67, 5.888], [8.746, 7.535, 13.397], [0.734, 3.333, 12.359], [3.155, 3.699, 8.052], [9.185, 4.072, 5.792], [3.816, 5.463, 11.381], [2.384, 10.048, 10.486], [1.587, 7.807, 9.59], [7.817, 7.64, 9.613], [2.905, 9.26, 7.784], [4.318, 8.506, 9.788], [6.047, 3.738, 9.861], [2.774, 8.895, 9.395], [1.441, 1.63, 7.487], [7.373, 2.01, 5.971], [2.531, 6.176, 7.502], [7.741, 3.559, 6.423], [5.068, 5.57, 7.781], [2.299, 7.861, 5.561], [6.284, 1.317, 8.243], [2.175, 0.128, 11.986], [1.387, 2.912, 9.804], [9.398, 7.886, 9.748], [5.438, 5.425, 11.649], [0.652, 0.256, 12.481], [8.574, 0.166, 7.513], [5.407, 8.958, 10.917], [7.752, 3.458, 8.078], [-0.107, 7.31, 13.311], [6.896, 2.536, 9.156], [6.74, 4.932, 10.759], [6.532, 1.085, 11.718], [7.122, 0.737, 6.986], [2.515, 6.272, 5.884], [0.587, 4.054, 7.507], [2.706, 1.691, 11.818], [7.822, 4.432, 11.847], [3.504, 5.754, 9.849], [2.121, 0.061, 5.583], [1.067, 1.28, 5.918], [7.837, 7.067, 14.662], [4.037, 5.784, 5.407], [10.129, 0.573, 5.584], [0.169, 5.686, 10.527], [3.575, 5.255, 8.336], [0.416, 9.106, 7.008], [0.119, 4.668, 18.514], [7.108, 8.424, 6.587], [4.763, 2.282, 16.651], [5.492, 5.781, 6.221], [1.964, 9.177, 6.458], [7.379, 6.102, 9.88], [5.098, 8.242, 12.312], [1.657, 3.068, 8.224], [7.347, 8.009, 8.147], [1.899, 3.015, 11.318], [0.318, 7.974, 11.896], [6.373, 9.893, 6.428], [3.162, 6.345, 12.531], [3.231, 3.953, 11.592], [0.278, 7.253, 10.395], [0.985, 2.749, 5.209], [1.237, 5.369, 5.336], [7.433, 1.715, 10.479], [6.233, 7.219, 5.955], [6.572, 4.59, 5.895], [0.334, 4.105, 5.906], [6.366, 7.729, 14.619], [1.506, 8.844, 16.948], [1.761, 8.442, 20.796], [-0.002, 3.509, 22.611], [3.51, 7.328, 21.082], [5.256, 5.922, 20.597], [2.624, 2.949, 14.497], [8.747, 1.674, 16.64], [7.014, 0.702, 22.548], [5.037, 1.287, 18.309], [3.506, 3.513, 22.609], [0.005, 0.7, 22.554], [3.504, 2.078, 21.084], [1.834, 3.319, 17.092], [0.01, 7.326, 21.089], [9.074, 6.096, 18.54], [7.002, 3.511, 22.607], [5.91, 5.065, 16.769], [0.73, 0.284, 15.366], [8.521, 7.456, 16.122], [8.596, 9.857, 14.989], [8.753, 4.661, 22.184], [5.86, 2.253, 12.653], [5.217, 6.395, 18.284], [1.749, 0.665, 20.599], [8.444, 0.833, 18.474], [2.836, 5.657, 15.279], [7.717, 1.237, 14.861], [1.752, 4.66, 22.184], [3.71, 3.829, 16.029], [5.254, 3.193, 20.789], [10.166, 9.247, 16.115], [3.503, 5.952, 22.55], [0.0, 2.075, 21.082], [3.516, 8.761, 22.611], [6.942, 9.049, 16.55], [8.908, 9.536, 17.662], [5.255, 4.662, 22.178], [7.01, 8.761, 22.609], [5.261, 8.445, 20.787], [4.231, 6.508, 14.21], [-0.084, 7.387, 18.977], [8.753, 5.921, 20.603], [2.329, 9.056, 18.662], [4.87, 4.451, 14.222], [8.763, 9.914, 22.18], [8.764, 8.443, 20.795], [3.649, 5.026, 17.934], [3.467, 2.501, 19.088], [-0.276, 1.914, 18.816], [0.015, 8.758, 22.616], [3.501, 7.496, 18.988], [2.178, 4.12, 18.834], [-0.301, 3.178, 17.112], [7.006, 2.077, 21.078], [5.263, 9.91, 22.179], [6.564, 10.406, 17.941], [0.029, 3.454, 15.203], [5.258, 0.668, 20.597], [7.001, 5.954, 22.556], [7.01, 7.328, 21.083], [3.507, 0.702, 22.552], [1.751, 3.189, 20.799], [8.759, 0.668, 20.592], [1.746, 5.917, 20.601], [6.096, 10.445, 15.289], [7.33, 0.139, 12.753], [3.662, 10.319, 18.268], [3.811, 8.319, 14.858], [0.004, 5.95, 22.561], [1.762, 9.911, 22.184], [6.928, 2.101, 18.998], [8.752, 3.196, 20.79], [1.37, 4.635, 14.333], [7.612, 5.446, 14.684], [5.48, 7.881, 17.118], [4.021, 2.802, 13.128], [8.509, 4.569, 17.076], [0.636, 1.86, 14.1], [5.043, 9.485, 13.837], [7.083, 3.149, 15.207], [0.102, 5.746, 13.422], [9.282, 10.254, 12.936], [5.348, 0.103, 11.123], [3.101, 10.172, 13.242], [2.179, 9.352, 14.91], [7.153, 6.797, 18.915], [6.952, 8.623, 10.55], [9.826, 4.663, 11.919], [6.654, 3.997, 13.415]]}, "run_times": ["melt and quench of 2 cells with the learned potential PET-MAD, 64 runs (161 atoms): 1,972 to 5,791 s each on 4 vCPUs (AMD EPYC, Intel Xeon).", "r²SCAN relaxation, 128 runs (161 atoms): 85 to 767 s each on 16 vCPUs (AMD EPYC, Intel Xeon).", "HSE06 single point, 4 runs (161 atoms): 411 to 1,130 s each on 16 vCPUs (AMD EPYC, Intel Xeon)."]}